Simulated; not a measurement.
{"formula": "CaAgBiF6", "space_group": "P4_2nm", "property": "Seebeck coefficient against doping and temperature", "of": {"carriers": "holes"}, "method": {"name": "Boltzmann equation at a constant relaxation time, on HSE06's bands with spin–orbit coupling, as our own script fitted them to its levels and r²SCAN's", "program": "The DFT code and BoltzTraP2 26.3.1", "known_error": "In our only tests with gaps over 1 eV in r²SCAN, on three oxides and TiCoSb, whose gaps reach 2.2 eV, it fell short of all 14 measured coefficients, typically by a third. Our checks add no k-points between the lines that a note describes, so a value can occasionally be off by several times what they show, above all where many bands cross near an edge, as in a supercell."}, "notes": ["Each mass is that of one parabolic band with as many holes and the same conductivity or Seebeck coefficient.", "The values without an axis are for grains of all orientations side by side.", "While one sign of carrier conducts, the coefficient depends on how the relaxation time changes with energy, and not on its length. The second set of values has scattering in proportion to the density of states, which in doped crystals missed measurements by more, nearly always falling short, and sometimes had the wrong sign.", "Doping only moves the Fermi level in the static crystal's bands, which is crude at 10²¹ per cm³. Phonon drag and polarons are left out, and whether the crystal can be so doped or so heated isn't calculated.", "The remaining notes are on the crystal's structure and ground state.", "r²SCAN puts Cu's and Ag's filled d levels too high, so such a compound's gap is typically 1 to 2 eV too narrow, and can close.", "With spin–orbit coupling a gap in r²SCAN is usually too narrow, so it needn't be nearer the real one than the gap without."], "caution": "Some of these results are doubtful; see the notes after them.", "structure": {"cell": {"a": 5.298, "c": 11.082}, "sites": [["Ag", "2a", 0, 0, 0], ["Ca", "2a", 0, 0, 0.3338], ["Bi", "2a", 0, 0, 0.6653], ["F", "4c", 0.1846, 0.1846, 0.4969], ["F", "4c", 0.1998, 0.1998, 0.1816], ["F", "4c", 0.1999, 0.1999, 0.8156]], "relaxed_in": "r²SCAN", "starting_structure": "a calculated one from the Alexandria database"}, "values": {"net_doping_per_cm3": [1e+18, 1e+19, 1e+20, 1e+21], "seebeck_coefficient_microvolt_per_K": {"300 K": [789, 590, 392, 195], "600 K": [820, 621, 423, 220], "900 K": [825, 627, 428, 225]}, "seebeck_coefficient_with_scattering_by_density_of_states_microvolt_per_K": {"300 K": [779, 581, 383, 189], "600 K": [827, 629, 430, 230], "900 K": [836, 637, 439, 236]}, "seebeck_coefficient_by_axis_microvolt_per_K": {"a": {"300 K": [793, 594, 396, 198], "600 K": [822, 624, 425, 223], "900 K": [827, 628, 429, 226]}, "c": {"300 K": [754, 556, 357, null], "600 K": [null, null, null, null], "900 K": [803, 604, 406, 202]}}, "conductivity_over_relaxation_time_1e18_per_ohm_m_s": {"300 K": [0.0023, 0.023, 0.23, 2.2], "600 K": [0.0017, 0.017, 0.17, 1.7], "900 K": [0.0014, 0.014, 0.14, 1.3]}, "conductivity_over_relaxation_time_by_axis_1e18_per_ohm_m_s": {"a": {"300 K": [0.0031, 0.031, 0.31, 3.0], "600 K": [0.0024, 0.024, 0.24, 2.3], "900 K": [0.0019, 0.019, 0.19, 1.8]}, "c": {"300 K": [0.00067, 0.0067, 0.066, null], "600 K": [null, null, null, null], "900 K": [0.00027, 0.0027, 0.027, 0.24]}}, "fermi_level_below_the_valence_band_top_eV": {"300 K": [-0.19, -0.13, -0.07, 0.0], "600 K": [-0.41, -0.3, -0.18, -0.05], "900 K": [-0.65, -0.47, -0.29, -0.11]}, "conductivity_mass_in_electron_masses": {"300 K": [12, 12, 12, 13], "600 K": [16, 16, 16, 17], "900 K": [21, 21, 21, 22]}, "seebeck_mass_in_electron_masses": {"300 K": [9.9, 9.9, 9.8, 9.2], "600 K": [6.3, 6.3, 6.2, 5.7], "900 K": [4.3, 4.3, 4.3, 3.9]}, "highest_power_factor_over_relaxation_time_1e10_W_per_m_K2_s": {"300 K": 8.3, "600 K": 8.1, "900 K": 6.5}, "doping_at_that_power_factor_per_cm3": {"300 K": 1e+21, "600 K": 1e+21, "900 K": 1e+21}, "seebeck_coefficient_at_that_power_factor_microvolt_per_K": {"300 K": 195, "600 K": 220, "900 K": 225}, "gap_of_these_bands_eV": 4.44}, "ground_state": {"method": "r²SCAN", "program": "dft", "energy_above_hull_meV_per_atom": 88, "magnetic_order": "none"}, "notes_on_the_results": {"notes": ["The holes are so heavy that they may hop rather than move in bands, which the calculation assumes.", "The bands are r²SCAN's, corrected by a fit to HSE06's own levels at 36 k-points. Near the edges the fit misses a point that is left out of it by about 2 meV, on average.", "The bands have a gap of 4.44 eV, against a gap of 3.12 eV in r²SCAN with spin–orbit coupling.", "Within 0.3 eV of their top, the valence bands have maxima at a point near k = (0.33, 0.32, 0.5) (one valley, in one spin–orbit branch), at A (one valley, in one spin–orbit branch, 0.02 eV lower) and at M (one valley, 0.06 eV lower). Here k is in the reciprocal axes of the conventional cell. Valleys with a barrier of under 15 meV between them count as one. Where the coupling parts the spins, a valley that is named for a point may lie beside it. Where two bands cross, the interpolation can make the crossing look like a valley.", "The sums count the calculated bands' states within 1.2 eV of the band edges, with BoltzTraP2's limit on the Fermi function's argument (fd._FD_XMAX) set to 60. For the second set, our script finds the mean squared velocity at each energy in bins of 0.005 meV, on up to eight randomly shifted k-meshes.", "BoltzTraP2 interpolated the bands from 351 k-points that symmetry leaves distinct, and misses further points near the edges by about 1 meV. The crystal's lattice planes lie up to 11.1 Å apart, so each k-point near a band edge was put on a line of 16 across the zone, at right angles to those planes. As a check, the sums were repeated with lines of half as many, and with a Fourier series that is smoother from one line to the next, each time with other random shifts. That changes the given tables of Seebeck coefficients and conductivities by 5% or less, with a coefficient's size taken as at least 86 μV/K and at most 500. Any that it changes by over 5%, or doesn't give, is null, as is an axis's coefficient wherever its conductivity is. So is any mass or power factor that rests on one, or itself changes by over 10%, or whose best doping isn't settled.", "The highest power factor is sought among the dopings of 10¹⁷ to 10²¹ per cm³ that give the coefficient the carriers' own sign, and leave the Fermi level within 0.5 eV of the gap. At 300, 600 and 900 K it is still rising at one of those limits."]}, "run_times": {"this_property": ["r²SCAN+SOC single point with band energies, 5 runs (18 atoms, 32 k-points): from 18 s (bands at 11 k-points) to 1.8 min (bands at 47 k-points) on 16 vCPUs, summing to 3.8 min.", "Gaussian-process model of a hybrid's correction to the bands, 3 runs: 1 to 2 s each on 4 vCPUs (AMD EPYC), summing to 5 s.", "HSE06+SOC single point with band energies, 3 runs (18 atoms, 16 k-points, light settings): from 87 s (bands at 12 k-points) to 1.8 min (bands at 9 k-points) on 32 vCPUs (AMD EPYC), summing to 4.9 min.", "r²SCAN+SOC single point with band energies, 4 runs (18 atoms, 32 k-points): from 60 s (bands at 68 k-points) to 1.8 min (bands at 67 k-points) on 16 vCPUs (Intel Xeon), summing to 5.9 min.", "BoltzTraP2, band interpolation and Boltzmann transport, 3 runs (18 atoms, 22 bands): from 22 s to 28 s (both of those: 351 irreducible k-points) on 4 vCPUs (AMD EPYC), summing to 72 s.", "BoltzTraP2, band interpolation and search for valleys (18 atoms, 22 bands, 86 irreducible k-points): 3 s on 4 vCPUs (AMD EPYC).", "Together these used 5.3 vCPU-hours."]}}